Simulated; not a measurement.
{"defect": "interstitial F", "place": "10.8 Å from the electrode's outer plane at interface 1, in the monoclinic ZrO₂", "stack": "monoclinic ZrO₂(010) between TiN(001) electrodes with 5.5 more O per nm²", "series": ["Interstitial F, in a stack of monoclinic ZrO₂(010) between TiN(001) electrodes with 5.5 more O per nm², by its depth", "Interstitials in the middle of the oxide, in a stack of monoclinic ZrO₂(010) between TiN(001) electrodes with 5.5 more O per nm², by the element", "Interstitial F in the middle of the oxide, for monoclinic ZrO₂ between electrodes, by the electrode"], "model": "The clean cell has 300 atoms and an area of 108 Å², with sides of 10.7 and 10.8 Å. It repeats the electrode and the oxide with no vacuum, so it's a shorted capacitor with two interfaces, whose outer planes of metal are 22.0 Å apart. The electrode is 5 atomic planes of rock-salt TiN(001). It's strained by +3.3% and −2.3% in the plane, to fit the oxide, which has r²SCAN's lattice. The oxide has 6 O atoms beyond its formula for each interface. From interface 1 to 2, its planes of 8 cations have 14, 16, 16, 16, 16, 16, 16 and 14 O atoms before, between and after them. The learned potential PET-MAD annealed its faces from 2200 K, with springs that kept the electrode whole and the layers from mixing. r²SCAN took the lowest of 3 such stacks, tried 14 local disturbances on it (none of the last round lowered it by over 0.06 eV), and relaxed its atoms and period. It is one model, and a real interface has many structures.", "method": "Plane-wave PAW DFT, with waves that fade out about a cutoff of 510 eV and end at 561, a shifted 2×2×1 k-mesh and 0.2 eV of Gaussian smearing, extrapolated to none. The meta-GGA r²SCAN and the screened hybrid HSE06 each relaxed all the atoms, and the meta-GGA LAK is a single point on r²SCAN's structures. Each functional's last run had a search for lower electronic states, and a free spin unless a note says otherwise. A hybrid gives the oxide the widest gap of these, and is the least suited to the metal. The learned potential PET-MAD relaxed 29 starts at this site. r²SCAN relaxed 3 of the resulting forms, and then the lowest with its ions moved as for a higher and a lower charge. HSE06 began from r²SCAN's lowest, from any near rival of another charge, and with those moves if a level lay near the Fermi level. Before r²SCAN's lowest form was chosen, another learned potential relaxed 64 distortions of the best so far, which gave no new form to try. The lattice is the clean stack's. Every formation energy includes r²SCAN's step to a 4×4×1 mesh, which is −0.04 eV. The oxide's band edges are its bulk's in the same functional, lined up by the potential at its inner atoms. The cell is neutral, so any charge on the defect comes from the electrodes, whose Fermi level sets it. Every value is for this cell's 9.2 × 10¹³ defects per cm², with no correction to a lone defect. Inside the oxide that density favours smaller charges, lowers a positive defect's levels and raises a negative one's. No value has vibrations or temperature.", "known_errors": "Against 10 measured barriers for electrons, in stacks with stoichiometric interfaces, HSE06 was 1.34 eV off on average (42% of their size), mostly too low. That failed our check, as it did no better between like cases than predicting no change. Against 8 measured barriers for electrons, in stacks with oxidised interfaces, HSE06 was 0.80 eV off on average (25% of their size), mostly too low. That failed our check, as it did no better between like cases than predicting no change. A defect's shift of the barrier had the measured sign in 9 of 9 cases in HSE06, as a median over sites, though 7 of those medians were under 0.1 eV. No formation energy or size of a shift was checked. Where this model's barriers differ from a real gate's, a defect inside the oxide can take another charge there, and its energy differs by about its charge times that. In r²SCAN, doubling the cell's area (at one k-point) lowered the formation energies of charged defects inside the oxide by 0.07 to 0.21 eV in HfO₂ (four cases, averaging 3.5% of their mean size) and by 0.4 to 0.5 eV in SiO₂ (three, 23%). It moved two in amorphous Al₂O₃ by −0.1 and +0.7 eV, the second of which had rebuilt the small cell's glass, and two at an interface by up to 0.06 eV. A harder search, from other random starts, agreed within 0.02 eV in 22 of 23 sampled cases, and lowered one O vacancy in a glass by 1.4 eV (23%). Both used only PET-MAD. Further starts from another learned potential lowered 5 of 50 cases by over 0.1 eV, by a median of 0.4 eV (19%) and up to 4.8, and the method says whether this case had those. No search annealed, so a lower form can still be missed, above all in a glass.", "notes": ["Only places within 3 to 4 Å of one void were tried."], "conventions": "A formation energy exchanges atoms with F₂ molecules. Edges and peaks count from the Fermi level, and the near atoms' places from the defect, with z rising through the oxide from interface 1 to 2. The barrier runs from the Fermi level to the oxide's conduction edge, and HSE06's is for its own relaxed stack. The bands' shift fades towards a far electrode because the two are shorted. A peak is one in the density of Kohn–Sham states on the oxide's atoms near the defect, between −5 and +2.8 eV, and isn't a charge transition level. An orbital of both spins that lay wholly on those atoms would count as two states. The defect's charge state counts from the clean site, and is inferred from the count of electrons, the spin and the electrode's gain of Bader electrons, where those agree. Other charge states are given if they were found within 0.7 eV in r²SCAN, or 0.35 in HSE06. The electrode's gain is a tenth to four fifths of the charge, since the oxide's polarisation offsets part of it, and its outer layer can take part.", "formation_energy_eV": {"HSE06": -2.08, "LAK": -2.43, "r²SCAN": -2.33}, "inferred_charge_state": {"HSE06": "−1", "LAK": "−1", "r²SCAN": "−1"}, "electron_barrier_of_the_clean_interface_eV": {"HSE06": 1.65, "LAK": 1.42, "r²SCAN": 1.39}, "agreement_of_the_functionals": {"formation_energy": "the same sign in all, with a spread of 0.35 eV, or 15% of its mean size"}, "relaxed_structure": {"HSE06": {"bonds_angstrom": {"F301": {"Zr202": 2.17, "Zr182": 2.29, "Zr205": 2.45}}, "largest_move_of_a_host_atom_angstrom": {"within 5 Å": 0.61, "beyond": 0.1}, "near_atoms_angstrom": {"F301": [0.0, 0.0, 0.0], "Zr202": [-2.07, 0.65, -0.07], "O197": [1.86, -0.59, -1.18], "Zr182": [0.49, 0.59, -2.16], "O186": [-1.43, -0.3, -1.82], "O214": [-0.91, 1.67, 1.49], "O222": [0.58, -1.16, 2.05], "Zr205": [1.38, -1.99, 0.33], "O196": [-0.72, 2.14, -1.16], "O210": [-2.18, -1.06, 1.09], "O217": [1.77, 1.58, 1.5], "Zr208": [0.54, 2.97, 0.38], "O191": [1.95, 2.03, -1.14], "Zr230": [0.51, 0.67, 2.99], "O193": [0.12, -2.98, -1.14], "Zr201": [3.23, 0.68, -0.14], "O209": [3.09, -0.99, 1.07]}}, "r²SCAN": {"bonds_angstrom": {"F301": {"Zr202": 2.19, "Zr182": 2.3, "Zr205": 2.41}}, "largest_move_of_a_host_atom_angstrom": {"within 5 Å": 0.66, "beyond": 0.1}}}, "electrons": {"HSE06": {"oxide_edges_nearest_the_defect_in_the_clean_stack_eV": {"valence": -3.52, "conduction": 1.69}, "those_edges_as_the_layer_of_defects_shifts_them_eV": {"valence": -3.23, "conduction": 1.98}, "peaks_that_it_adds_in_that_gap": "none found", "bader_electrons_gained_by_the_electrode": -0.37, "bader_charges": {"F301": -0.81, "Zr202": 2.75, "Zr182": 2.74, "Zr205": 2.75}, "their_changes_from_the_clean_stack": {"Zr202": 0.02, "Zr182": 0.01, "Zr205": 0.02}, "spin_on_the_near_atoms_muB": 0.0, "shift_of_the_oxide's_bands_eV_by_distance_from_that_interface": {"4 Å": 0.13, "7 Å": 0.26, "11 Å": 0.28, "15 Å": 0.19, "18 Å": 0.09}}, "LAK": {"oxide_edges_nearest_the_defect_in_the_clean_stack_eV": {"valence": -2.8, "conduction": 1.48}, "those_edges_as_the_layer_of_defects_shifts_them_eV": {"valence": -2.51, "conduction": 1.78}, "peaks_that_it_adds_in_that_gap": "none found", "bader_electrons_gained_by_the_electrode": -0.36, "bader_charges": {"F301": -0.81, "Zr202": 2.74, "Zr182": 2.73, "Zr205": 2.73}, "their_changes_from_the_clean_stack": {"Zr202": 0.02, "Zr182": 0.0, "Zr205": 0.01}, "spin_on_the_near_atoms_muB": 0.0, "shift_of_the_oxide's_bands_eV_by_distance_from_that_interface": {"4 Å": 0.14, "7 Å": 0.27, "11 Å": 0.29, "15 Å": 0.2, "18 Å": 0.11}}, "r²SCAN": {"oxide_edges_nearest_the_defect_in_the_clean_stack_eV": {"valence": -2.7, "conduction": 1.45}, "those_edges_as_the_layer_of_defects_shifts_them_eV": {"valence": -2.4, "conduction": 1.75}, "peaks_that_it_adds_in_that_gap": "none found", "bader_electrons_gained_by_the_electrode": -0.34, "bader_charges": {"F301": -0.8, "Zr202": 2.7, "Zr182": 2.69, "Zr205": 2.7}, "their_changes_from_the_clean_stack": {"Zr202": 0.02, "Zr182": 0.01, "Zr205": 0.01}, "spin_on_the_near_atoms_muB": 0.0, "shift_of_the_oxide's_bands_eV_by_distance_from_that_interface": {"4 Å": 0.14, "7 Å": 0.27, "11 Å": 0.29, "15 Å": 0.21, "18 Å": 0.11}}}, "run_times": ["search of the defect's forms with the learned potential PET-MAD (301 atoms): 360 s on 16 vCPUs (AMD EPYC).", "relaxation with r²SCAN (300 atoms): 106 s on 16 vCPUs (AMD EPYC).", "single point with r²SCAN, 4 runs (300 to 301 atoms): 220 to 1,944 s each on 32 vCPUs (AMD EPYC, AMD EPYC 9755).", "relaxation with r²SCAN, 5 runs (301 atoms): 634 to 1,138 s each on 32 vCPUs (AMD EPYC 9755, Intel Xeon).", "relaxations with a learned potential, and not DFT (301 atoms): 12 s on one shared H100.", "single point with HSE06 (300 atoms): 459 s on one H200.", "relaxation with HSE06 (300 atoms): 44 s on one H200.", "single point with HSE06, 2 runs (300 to 301 atoms): 235 to 258 s each on one H100.", "relaxation with HSE06 (301 atoms): 66 s on one H100.", "single point with LAK, 2 runs (300 to 301 atoms): 577 to 1,951 s each on 32 vCPUs (AMD EPYC, AMD EPYC 9755)."]}